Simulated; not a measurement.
{"material": "amorphous La₀.₈Ba₀.₂O₁.₄ on SiGe", "family": "amorphous insulators on silicon, germanium and other cubic channels", "design": {"channel": "SiGe", "host": "La", "guest": "Ba", "share": 0.2, "nitrogen": 0}, "what": "one periodic stack of amorphous La₀.₈Ba₀.₂O₁.₄ and SiGe(001), with two interfaces", "formula": "Ba9La36Ge44O79Si44", "method": "A stack is periodic, with two abrupt interfaces on SiGe(001), and has no native oxide, interlayer, hydrogen or fixed charge. The insulator has just enough extra anions to take the electrons of the faces' cut bonds. The channel is an unstrained, ordered cell of eight atoms, and not a random alloy. The insulator was melted and quenched between the faces by the learned potential PET-MAD, with every mass set to 25 u, under restraints that keep the channel whole, its back bonds free of anions, the anions apart and the film unpolarised. Then r²SCAN relaxed it for up to about eight steps at one k-point, with the channel's inner planes held, and lined up the two sides by the potentials at their atoms. The insulator's edges are medians over 6 cells of the glass alone, which PET-MAD quenched and r²SCAN relaxed. They are from PBE0 with 1/ε∞ of exact exchange, in one snapshot of PET-MAD's zero-point and 300 K vibrations. The channel's edges are HSE06's at r²SCAN's lattice, with the valence edge raised as spin–orbit coupling raises r²SCAN's. The code is our DFT code, but for the channel's lattice and spin–orbit shift and the glass's ε∞, which are VASP's.", "check_against_measurements": {"summary": "This method failed its check, against internal photoemission from one group on 12 channels and photoemission from seven groups on silicon. Between channels, a change in the insulator's conduction edge over the channel's valence edge was 0.68 eV off (root mean square), where 0.5 was allowed and predicting no change gives 0.70. A change of insulator was 0.69 eV off for electrons, against 0.64, and 0.87 for holes, against 0.92. Without silica, both were about twice as far off as predicting no change. Against internal photoemission, the conduction edges of insulators other than silica lay 0.5 eV too low on silicon, on average, and 0.5 eV too high on germanium. Barriers for holes were 0.7 eV too high on average, and Al₂O₃'s and HfO₂'s on silicon 0.9 to 2.3 eV too high. Nine of the alloy channels weren't compared, SiGe among them. The channel's gap, which the barrier for electrons subtracts, is unchecked, as are the density, the permittivity and the bonds.", "properties": {}}, "caveats": ["The potential feels no long-range field, and it sets where the ions near the interface end up, and so the interface's dipole. Melting eight pairs again in r²SCAN moved their mean barriers by up to 0.7 eV, and the standard errors leave that out.", "A stack has a gap if r²SCAN gives it over 0.3 eV at its one k-point. The others are averaged in, and the mean is unsound if they are the majority.", "By our own rule, a cell is partly crystallised if its cations' strongest Bragg peak is over half a perfect crystal's. Glassy ones have 0.15 to 0.4 of it, and some lie between.", "The hybrid's gaps of these glasses can miss those of real films by about 2 eV either way. Silica's is 9.9 eV against a measured 8.9 (Afanas'ev and Stesmans, 2000)."], "this_stack": {"electron_barrier_ev": 1.949, "hole_barrier_ev": 1.92, "r2scan_gap_at_one_k_point_ev": 0.389}, "mean_of_all_stacks": {"electron_barrier_ev": 1.757, "hole_barrier_ev": 2.113, "percent_with_a_gap": 100.0}, "partly_crystallised": false, "strongest_bragg_peak_of_the_cations": 0.222, "mean_atom_of_the_channel_faces": {"bonds_to_insulator_anions": 2.0, "bonds_to_insulator_cations": 0.0, "bonds_along_the_face": 0.0, "share_with_under_four_bonds": 0.062}, "largest_force_left_ev_angstrom": 0.587, "quench_ps": 13.8, "structure_from_learned_potential": {"lattice_angstrom": [[11.106, 0.0, 0.0], [0.0, 11.106, 0.0], [0.0, 0.0, 35.31]], "sites_fractional": [["Si", 0.0236, 0.0306, 0.3962], ["Ge", 0.2369, 0.2359, 0.3894], ["Si", 0.9847, 0.4806, 0.3978], ["Ge", 0.2799, 0.7705, 0.3907], ["Si", 0.4837, 0.9787, 0.3963], ["Ge", 0.7724, 0.2655, 0.3922], ["Si", 0.5354, 0.5295, 0.3998], ["Ge", 0.7452, 0.7373, 0.39], ["Si", 0.1189, 0.3798, 0.3546], ["Ge", 0.3852, 0.1196, 0.3546], ["Si", 0.1222, 0.8809, 0.3565], ["Ge", 0.3953, 0.6235, 0.3548], ["Si", 0.6215, 0.381, 0.3579], ["Ge", 0.8872, 0.1266, 0.3532], ["Si", 0.6192, 0.8764, 0.3545], ["Ge", 0.8877, 0.6185, 0.3543], ["Si", 0.0059, 0.2535, 0.3138], ["Ge", 0.2482, 0.0017, 0.3151], ["Si", 0.0065, 0.7517, 0.3159], ["Ge", 0.2507, 0.504, 0.3164], ["Si", 0.5056, 0.2522, 0.3165], ["Ge", 0.7485, 0.002, 0.3159], ["Si", 0.5066, 0.7516, 0.3138], ["Ge", 0.7473, 0.5001, 0.3156], ["Si", 0.1223, 0.125, 0.2752], ["Ge", 0.3778, 0.375, 0.2752], ["Si", 0.1223, 0.625, 0.2752], ["Ge", 0.3778, 0.875, 0.2752], ["Si", 0.6223, 0.125, 0.2752], ["Ge", 0.8778, 0.375, 0.2752], ["Si", 0.6223, 0.625, 0.2752], ["Ge", 0.8778, 0.875, 0.2752], ["Si", 0.0027, 0.0, 0.2359], ["Ge", 0.2472, 0.25, 0.2359], ["Si", 0.0027, 0.5, 0.2359], ["Ge", 0.2472, 0.75, 0.2359], ["Si", 0.5027, 0.0, 0.2359], ["Ge", 0.7472, 0.25, 0.2359], ["Si", 0.5027, 0.5, 0.2359], ["Ge", 0.7472, 0.75, 0.2359], ["Si", 0.1223, 0.375, 0.1966], ["Ge", 0.3778, 0.125, 0.1966], ["Si", 0.1223, 0.875, 0.1966], ["Ge", 0.3778, 0.625, 0.1966], ["Si", 0.6223, 0.375, 0.1966], ["Ge", 0.8778, 0.125, 0.1966], ["Si", 0.6223, 0.875, 0.1966], ["Ge", 0.8778, 0.625, 0.1966], ["Si", 0.0027, 0.25, 0.1573], ["Ge", 0.2472, 0.0, 0.1573], ["Si", 0.0027, 0.75, 0.1573], ["Ge", 0.2472, 0.5, 0.1573], ["Si", 0.5027, 0.25, 0.1573], ["Ge", 0.7472, 0.0, 0.1573], ["Si", 0.5027, 0.75, 0.1573], ["Ge", 0.7472, 0.5, 0.1573], ["Si", 0.1223, 0.125, 0.118], ["Ge", 0.3778, 0.375, 0.118], ["Si", 0.1223, 0.625, 0.118], ["Ge", 0.3778, 0.875, 0.118], ["Si", 0.6223, 0.125, 0.118], ["Ge", 0.8778, 0.375, 0.118], ["Si", 0.6223, 0.625, 0.118], ["Ge", 0.8778, 0.875, 0.118], ["Si", 0.0051, 0.9991, 0.0767], ["Ge", 0.2496, 0.2475, 0.0752], ["Si", 0.0005, 0.5013, 0.079], ["Ge", 0.2496, 0.7454, 0.0788], ["Si", 0.4984, 0.0057, 0.0779], ["Ge", 0.751, 0.2428, 0.0768], ["Si", 0.5086, 0.4931, 0.0789], ["Ge", 0.7454, 0.7519, 0.0775], ["Si", 0.1105, 0.3714, 0.0389], ["Ge", 0.3874, 0.1285, 0.0321], ["Si", 0.1259, 0.8688, 0.039], ["Ge", 0.3772, 0.6122, 0.0405], ["Si", 0.6141, 0.359, 0.0398], ["Ge", 0.8832, 0.1174, 0.0336], ["Si", 0.614, 0.8786, 0.0394], ["Ge", 0.8716, 0.6194, 0.0388], ["Si", 0.9749, 0.2768, 0.9951], ["Ge", 0.2685, 0.9685, 0.9953], ["Si", 0.0194, 0.7283, 0.0015], ["Ge", 0.224, 0.5092, 0.0], ["Si", 0.5171, 0.1788, 0.9772], ["Ge", 0.7293, 0.0041, 0.9941], ["Si", 0.4829, 0.7534, 0.0036], ["Ge", 0.7425, 0.4823, 0.0001], ["Ba", 0.7456, 0.3141, 0.9206], ["Ba", 0.6032, 0.8179, 0.5774], ["O", 0.6271, 0.5977, 0.5422], ["O", 0.4012, 0.2003, 0.8052], ["O", 0.761, 0.4137, 0.8141], ["O", 0.6287, 0.5547, 0.7151], ["O", 0.8669, 0.556, 0.9059], ["La", 0.5899, 0.5063, 0.6536], ["O", 0.6115, 0.4787, 0.8853], ["O", 0.6446, 0.8356, 0.5006], ["La", 0.6987, 0.6077, 0.8451], ["La", 0.501, 0.8596, 0.9217], ["O", 0.1493, 0.2614, 0.6362], ["O", 0.1195, 0.63, 0.9845], ["O", 0.9604, 0.9832, 0.4346], ["O", 0.5646, 0.0508, 0.6064], ["O", 0.5579, 0.3412, 0.7596], ["O", 0.2525, 0.4638, 0.953], ["O", 0.8282, 0.0981, 0.508], ["La", 0.7782, 0.704, 0.9419], ["O", 0.2912, 0.3293, 0.7303], ["Ba", 0.5578, 0.842, 0.6986], ["O", 0.9709, 0.7842, 0.9618], ["O", 0.3662, 0.2995, 0.54], ["O", 0.0693, 0.7449, 0.724], ["O", 0.2494, 0.0319, 0.7481], ["La", 0.4339, 0.4895, 0.5547], ["O", 0.3118, 0.878, 0.6638], ["O", 0.2277, 0.1206, 0.8594], ["La", 0.8983, 0.244, 0.82], ["La", 0.2627, 0.4926, 0.453], ["O", 0.6454, 0.6227, 0.4116], ["O", 0.04, 0.5425, 0.4355], ["O", 0.3164, 0.4944, 0.6084], ["O", 0.2571, 0.5657, 0.5123], ["O", 0.9379, 0.0798, 0.7763], ["Ba", 0.0787, 0.172, 0.7284], ["O", 0.8225, 0.2843, 0.6938], ["O", 0.3754, 0.8392, 0.9841], ["O", 0.7233, 0.9261, 0.9504], ["La", 0.7026, 0.0071, 0.8613], ["O", 0.3721, 0.7052, 0.9018], ["O", 0.6684, 0.7656, 0.8901], ["O", 0.7772, 0.843, 0.7051], ["O", 0.7974, 0.5349, 0.6389], ["La", 0.4448, 0.4993, 0.9233], ["O", 0.3794, 0.8838, 0.4109], ["O", 0.005, 0.4501, 0.5788], ["La", 0.7724, 0.4486, 0.5746], ["O", 0.1504, 0.1074, 0.5579], ["O", 0.5815, 0.3877, 0.5897], ["O", 0.4943, 0.3169, 0.6721], ["La", 0.1706, 0.3034, 0.5717], ["O", 0.236, 0.7054, 0.4345], ["O", 0.1455, 0.6127, 0.8777], ["La", 0.3224, 0.6982, 0.6324], ["O", 0.1272, 0.1272, 0.4095], ["La", 0.0665, 0.099, 0.9018], ["La", 0.3584, 0.8332, 0.5071], ["Ba", 0.261, 0.1443, 0.4893], ["O", 0.8053, 0.2668, 0.6061], ["O", 0.7041, 0.1478, 0.8083], ["Ba", 0.3327, 0.0217, 0.6036], ["O", 0.4959, 0.299, 0.9518], ["O", 0.1626, 0.8914, 0.494], ["O", 0.5486, 0.0315, 0.4323], ["La", 0.039, 0.7842, 0.4522], ["La", 0.0397, 0.5378, 0.5229], ["O", 0.8687, 0.3758, 0.9857], ["La", 0.7329, 0.9842, 0.4607], ["La", 0.2468, 0.8334, 0.7275], ["O", 0.0488, 0.3345, 0.7789], ["O", 0.4671, 0.0656, 0.9519], ["O", 0.5183, 0.5785, 0.8111], ["O", 0.5536, 0.6928, 0.9678], ["O", 0.2117, 0.9813, 0.9483], ["La", 0.4432, 0.1751, 0.7371], ["La", 0.5665, 0.3229, 0.828], ["O", 0.9328, 0.7201, 0.5046], ["La", 0.2234, 0.3105, 0.8232], ["Ba", 0.9956, 0.9669, 0.54], ["La", 0.7352, 0.0065, 0.7602], ["O", 0.0533, 0.3137, 0.8676], ["O", 0.7761, 0.8854, 0.813], ["La", 0.886, 0.6856, 0.6934], ["O", 0.8074, 0.7859, 0.4338], ["O", 0.5078, 0.9623, 0.7659], ["La", 0.4399, 0.5093, 0.7505], ["O", 0.0301, 0.2459, 0.954], ["O", 0.2638, 0.7957, 0.7967], ["La", 0.4023, 0.1685, 0.8963], ["O", 0.0893, 0.3388, 0.5019], ["O", 0.8388, 0.4523, 0.5075], ["O", 0.5274, 0.6948, 0.6349], ["O", 0.8866, 0.3771, 0.4113], ["La", 0.7545, 0.409, 0.744], ["O", 0.8748, 0.1208, 0.8752], ["O", 0.5986, 0.1958, 0.8795], ["La", 0.0982, 0.5192, 0.748], ["La", 0.1595, 0.7773, 0.9191], ["La", 0.7256, 0.6513, 0.4872], ["La", 0.28, 0.3911, 0.6686], ["La", 0.0568, 0.4628, 0.9111], ["O", 0.8918, 0.5625, 0.7434], ["La", 0.3218, 0.6408, 0.8375], ["O", 0.662, 0.1526, 0.9824], ["O", 0.3702, 0.7914, 0.5715], ["O", 0.0816, 0.47, 0.6859], ["La", 0.9472, 0.3626, 0.647], ["La", 0.9008, 0.2758, 0.4801], ["O", 0.366, 0.3807, 0.872], ["Ba", 0.5741, 0.1702, 0.547], ["O", 0.2633, 0.5038, 0.7924], ["O", 0.47, 0.4987, 0.4387], ["O", 0.7518, 0.1983, 0.4366], ["O", 0.6081, 0.0785, 0.7037], ["Ba", 0.0087, 0.8811, 0.81], ["O", 0.2878, 0.2954, 0.4323], ["O", 0.069, 0.8984, 0.8796], ["O", 0.4759, 0.9761, 0.8686], ["La", 0.6541, 0.1865, 0.6513], ["O", 0.4134, 0.0099, 0.5251], ["O", 0.3389, 0.6075, 0.6978], ["La", 0.3638, 0.9858, 0.8107]]}, "structure_after_r2scan": {"lattice_angstrom": [[11.106, 0.0, 0.0], [0.0, 11.106, 0.0], [0.0, 0.0, 35.31]], "sites_fractional": [["Si", 0.0216, 0.0302, 0.3941], ["Ge", 0.2339, 0.2361, 0.3898], ["Si", 0.9835, 0.4846, 0.3945], ["Ge", 0.2784, 0.7728, 0.3924], ["Si", 0.4834, 0.98, 0.3953], ["Ge", 0.7721, 0.2708, 0.3918], ["Si", 0.5266, 0.5293, 0.3991], ["Ge", 0.7378, 0.7343, 0.3894], ["Si", 0.119, 0.3783, 0.3537], ["Ge", 0.3833, 0.1227, 0.3549], ["Si", 0.1227, 0.8792, 0.3561], ["Ge", 0.3903, 0.6272, 0.3549], ["Si", 0.6191, 0.3811, 0.358], ["Ge", 0.8837, 0.1295, 0.3527], ["Si", 0.617, 0.8748, 0.354], ["Ge", 0.8819, 0.6214, 0.3528], ["Si", 0.0046, 0.2529, 0.3131], ["Ge", 0.2489, 0.0014, 0.3151], ["Si", 0.0053, 0.7519, 0.3152], ["Ge", 0.2503, 0.5035, 0.3159], ["Si", 0.5046, 0.2521, 0.3161], ["Ge", 0.7476, 0.0007, 0.3155], ["Si", 0.5042, 0.7507, 0.3133], ["Ge", 0.7448, 0.4981, 0.315], ["Si", 0.1223, 0.125, 0.2752], ["Ge", 0.3778, 0.375, 0.2752], ["Si", 0.1223, 0.625, 0.2752], ["Ge", 0.3778, 0.875, 0.2752], ["Si", 0.6223, 0.125, 0.2752], ["Ge", 0.8778, 0.375, 0.2752], ["Si", 0.6223, 0.625, 0.2752], ["Ge", 0.8778, 0.875, 0.2752], ["Si", 0.0027, 0.0, 0.2359], ["Ge", 0.2472, 0.25, 0.2359], ["Si", 0.0027, 0.5, 0.2359], ["Ge", 0.2472, 0.75, 0.2359], ["Si", 0.5027, 0.0, 0.2359], ["Ge", 0.7472, 0.25, 0.2359], ["Si", 0.5027, 0.5, 0.2359], ["Ge", 0.7472, 0.75, 0.2359], ["Si", 0.1223, 0.375, 0.1966], ["Ge", 0.3778, 0.125, 0.1966], ["Si", 0.1223, 0.875, 0.1966], ["Ge", 0.3778, 0.625, 0.1966], ["Si", 0.6223, 0.375, 0.1966], ["Ge", 0.8778, 0.125, 0.1966], ["Si", 0.6223, 0.875, 0.1966], ["Ge", 0.8778, 0.625, 0.1966], ["Si", 0.0027, 0.25, 0.1573], ["Ge", 0.2472, 0.0, 0.1573], ["Si", 0.0027, 0.75, 0.1573], ["Ge", 0.2472, 0.5, 0.1573], ["Si", 0.5027, 0.25, 0.1573], ["Ge", 0.7472, 0.0, 0.1573], ["Si", 0.5027, 0.75, 0.1573], ["Ge", 0.7472, 0.5, 0.1573], ["Si", 0.1223, 0.125, 0.118], ["Ge", 0.3778, 0.375, 0.118], ["Si", 0.1223, 0.625, 0.118], ["Ge", 0.3778, 0.875, 0.118], ["Si", 0.6223, 0.125, 0.118], ["Ge", 0.8778, 0.375, 0.118], ["Si", 0.6223, 0.625, 0.118], ["Ge", 0.8778, 0.875, 0.118], ["Si", 0.0064, 0.9978, 0.077], ["Ge", 0.2501, 0.2462, 0.0757], ["Si", 0.0013, 0.499, 0.0793], ["Ge", 0.2503, 0.7449, 0.079], ["Si", 0.497, 0.0054, 0.0783], ["Ge", 0.757, 0.2314, 0.0772], ["Si", 0.5016, 0.4976, 0.0795], ["Ge", 0.7439, 0.7527, 0.0785], ["Si", 0.1127, 0.37, 0.0393], ["Ge", 0.3849, 0.1269, 0.0327], ["Si", 0.1287, 0.8702, 0.0395], ["Ge", 0.3757, 0.6136, 0.0395], ["Si", 0.6368, 0.3778, 0.0465], ["Ge", 0.8859, 0.112, 0.0326], ["Si", 0.6133, 0.8769, 0.0408], ["Ge", 0.8768, 0.6273, 0.0407], ["Si", 0.9776, 0.2747, 0.9965], ["Ge", 0.2711, 0.9672, 0.9956], ["Si", 0.0214, 0.7328, 0.002], ["Ge", 0.222, 0.5094, 0.0008], ["Si", 0.5114, 0.1742, 0.9775], ["Ge", 0.7234, 0.0034, 0.9962], ["Si", 0.4859, 0.7535, 0.004], ["Ge", 0.7543, 0.4831, 0.0045], ["Ba", 0.7475, 0.3154, 0.9211], ["Ba", 0.5801, 0.8337, 0.5727], ["O", 0.6155, 0.6075, 0.5411], ["O", 0.4047, 0.1991, 0.8061], ["O", 0.7614, 0.4152, 0.8167], ["O", 0.6459, 0.562, 0.7167], ["O", 0.876, 0.5491, 0.9124], ["La", 0.5831, 0.524, 0.6559], ["O", 0.6157, 0.4857, 0.8875], ["O", 0.6729, 0.8517, 0.5029], ["La", 0.6975, 0.613, 0.842], ["La", 0.5023, 0.8578, 0.9209], ["O", 0.1492, 0.2606, 0.6339], ["O", 0.1212, 0.6335, 0.9866], ["O", 0.9562, 0.9811, 0.4319], ["O", 0.5493, 0.0628, 0.6059], ["O", 0.5607, 0.3464, 0.7607], ["O", 0.2502, 0.4639, 0.9543], ["O", 0.8345, 0.1138, 0.5058], ["La", 0.7797, 0.7036, 0.9408], ["O", 0.293, 0.3298, 0.732], ["Ba", 0.5476, 0.8683, 0.6927], ["O", 0.9703, 0.7881, 0.963], ["O", 0.3612, 0.3036, 0.5383], ["O", 0.0631, 0.7434, 0.7254], ["O", 0.2232, 0.0317, 0.7533], ["La", 0.4299, 0.4957, 0.556], ["O", 0.3029, 0.8816, 0.665], ["O", 0.2295, 0.1168, 0.8585], ["La", 0.8976, 0.2451, 0.8202], ["La", 0.251, 0.4878, 0.4557], ["O", 0.6381, 0.6209, 0.4113], ["O", 0.0422, 0.5499, 0.431], ["O", 0.3042, 0.4946, 0.6074], ["O", 0.2584, 0.5885, 0.5124], ["O", 0.9297, 0.0842, 0.775], ["Ba", 0.07, 0.1801, 0.7269], ["O", 0.8271, 0.2896, 0.6935], ["O", 0.3794, 0.8404, 0.9852], ["O", 0.7207, 0.9287, 0.9526], ["La", 0.7031, 0.008, 0.8604], ["O", 0.3708, 0.7065, 0.9026], ["O", 0.6737, 0.7693, 0.8897], ["O", 0.7664, 0.8503, 0.7124], ["O", 0.7942, 0.5405, 0.6399], ["La", 0.4426, 0.4979, 0.9221], ["O", 0.3763, 0.8902, 0.4106], ["O", 0.9999, 0.4583, 0.5804], ["La", 0.7649, 0.4578, 0.5759], ["O", 0.1391, 0.115, 0.5535], ["O", 0.5753, 0.3948, 0.5923], ["O", 0.4954, 0.331, 0.675], ["La", 0.1666, 0.3091, 0.5706], ["O", 0.2362, 0.7127, 0.437], ["O", 0.1455, 0.6117, 0.8777], ["La", 0.3122, 0.6988, 0.6333], ["O", 0.1257, 0.1245, 0.4082], ["La", 0.0665, 0.0989, 0.9006], ["La", 0.3289, 0.815, 0.5076], ["Ba", 0.2581, 0.1317, 0.4889], ["O", 0.8024, 0.2759, 0.6058], ["O", 0.6996, 0.1503, 0.8088], ["Ba", 0.3158, 0.021, 0.6007], ["O", 0.4938, 0.2994, 0.955], ["O", 0.1447, 0.8915, 0.4945], ["O", 0.5524, 0.0339, 0.4307], ["La", 0.0305, 0.7831, 0.4505], ["La", 0.0394, 0.5543, 0.5266], ["O", 0.8684, 0.3715, 0.9892], ["La", 0.7389, 0.9928, 0.4591], ["La", 0.2373, 0.8464, 0.7288], ["O", 0.0473, 0.3349, 0.7795], ["O", 0.4645, 0.062, 0.9521], ["O", 0.5184, 0.5826, 0.812], ["O", 0.5598, 0.6928, 0.9691], ["O", 0.2118, 0.9809, 0.9493], ["La", 0.4486, 0.1813, 0.7375], ["La", 0.5686, 0.3245, 0.8292], ["O", 0.9294, 0.7234, 0.504], ["La", 0.2251, 0.3077, 0.8206], ["Ba", 0.977, 0.9736, 0.54], ["La", 0.7349, 0.0078, 0.7592], ["O", 0.0565, 0.3072, 0.8672], ["O", 0.7748, 0.8843, 0.8126], ["La", 0.8656, 0.6864, 0.7016], ["O", 0.8017, 0.7857, 0.4323], ["O", 0.4851, 0.9658, 0.7597], ["La", 0.4446, 0.512, 0.7499], ["O", 0.0282, 0.2442, 0.955], ["O", 0.2592, 0.796, 0.7968], ["La", 0.4024, 0.1663, 0.8953], ["O", 0.0935, 0.3686, 0.4992], ["O", 0.8376, 0.466, 0.509], ["O", 0.518, 0.7079, 0.6319], ["O", 0.8859, 0.3833, 0.4097], ["La", 0.7587, 0.4045, 0.7445], ["O", 0.8741, 0.1215, 0.876], ["O", 0.5995, 0.1974, 0.8817], ["La", 0.0983, 0.5217, 0.7493], ["La", 0.1569, 0.7762, 0.9183], ["La", 0.7257, 0.659, 0.4883], ["La", 0.2816, 0.3878, 0.6684], ["La", 0.0628, 0.4571, 0.9104], ["O", 0.8926, 0.5625, 0.7508], ["La", 0.3193, 0.6435, 0.8371], ["O", 0.6543, 0.1523, 0.9871], ["O", 0.3409, 0.7882, 0.5726], ["O", 0.0853, 0.4615, 0.6883], ["La", 0.9476, 0.3714, 0.6468], ["La", 0.902, 0.2934, 0.4799], ["O", 0.3654, 0.3787, 0.8729], ["Ba", 0.5615, 0.1721, 0.5445], ["O", 0.2662, 0.5045, 0.7929], ["O", 0.4574, 0.4974, 0.4372], ["O", 0.7518, 0.2094, 0.4369], ["O", 0.6116, 0.0917, 0.7019], ["Ba", 0.0081, 0.8845, 0.8079], ["O", 0.2803, 0.2921, 0.4335], ["O", 0.0685, 0.8984, 0.8791], ["O", 0.4739, 0.9751, 0.8684], ["La", 0.6469, 0.2046, 0.6485], ["O", 0.4072, 0.9967, 0.5268], ["O", 0.3611, 0.5916, 0.6926], ["La", 0.3562, 0.9876, 0.8106]]}, "definitions": "The barrier for holes is the channel's valence edge less the insulator's, and that for electrons is the insulator's conduction edge less the channel's. By our own rule, the glass's valence edge passes over one filled level for every 20 anions, which in oxides usually puts it 0.2 to 0.7 eV under the highest, and with nitrogen can put it further. Its conduction edge passes over up to as many empty levels that are spread over fewer than ten atoms.", "run_times": ["r²SCAN and HSE06 on the channel's crystal in our DFT code (8 atoms): 40 s on 16 vCPUs (AMD EPYC).", "melt, quench and vibrations of the glass with PET-MAD, 6 runs (96 atoms): 1,049 to 1,125 s each on 4 vCPUs (Intel Xeon).", "r²SCAN relaxation of the glass in our DFT code, 6 runs (96 atoms): 147 to 1,349 s each on 16 vCPUs (AMD EPYC, Intel Xeon).", "levels of the glass in our DFT code, once with HSE06 and twice with dielectric-dependent PBE0, 6 runs (96 atoms): 417 to 1,288 s each on 16 vCPUs (AMD EPYC, Intel Xeon).", "melt and quench of the insulator on the channel with PET-MAD, 10 runs (212 atoms): 478 to 1,056 s each on 16 vCPUs (AMD EPYC, Intel Xeon).", "r²SCAN relaxation of the stack in our DFT code, 10 runs (212 atoms): 218 to 585 s each on 16 vCPUs (AMD EPYC, Intel Xeon)."]}